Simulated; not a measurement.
{"formula": "Y10Sn3Sb3", "space_group": "P-62m", "property": "surface energy and work function", "of": {"face": "(1 0 -1 0)", "termination": "SnSb, with 2 Y at 0.44 Å beneath it as cut"}, "method": {"name": "r²SCAN on a slab", "program": "dft", "known_error": "In our r²SCAN tests, work functions were 0.2 eV too low on average and up to 0.7 (37 faces of 16 crystals), and five elements' mean surface energies within 21% of measurement; compounds' are untested."}, "notes": ["The surface stress is rough: in our test on one face of a metal, it went from 0.8 to 1.9 N/m with the mesh and the thickness.", "The slab is bare and stoichiometric. A learned potential (PET-OMat) chose its cut and starting positions, from which r²SCAN relaxed it. A reconstruction may have been missed, and no other thickness was tried.", "The values leave out spin–orbit coupling."], "caution": "The crystal's structure or ground state is in some doubt; see the notes after the results.", "values": {"surface_energy_J_per_m2": 1.05, "work_function_eV": 3.97, "tensile_surface_stress_averaged_over_directions_N_per_m": 1.4, "outer_atoms_move_out_from_slab_middle_A": {"Sb": 0.02, "Sn": 0.04}}, "structure": {"cell": {"a": 8.96, "c": 6.474}, "sites": [["Y", "3f", 0.2431, 0, 0], ["Y", "3g", 0.7559, 0, 0.5], ["Y", "4h", "1/3", "2/3", 0.2505], ["Sn", "3f", 0.6088, 0, 0], ["Sb", "3g", 0.3898, 0, 0.5]], "relaxed_in": "r²SCAN", "starting_structure": "a calculated one from the Alexandria database", "slab": {"atoms": 32, "thickness_A": 15.5, "surface_cell": {"a": 6.47, "b": 8.96, "gamma": 90.0}}}, "ground_state": {"method": "r²SCAN", "program": "dft", "energy_above_hull_meV_per_atom": 0, "magnetic_order": "none", "kind_of_order_is_decided_in_this_method": false}, "notes_on_the_results": {"notes": ["The cut breaks 13.8 Y–Y (3.82 Å), 10.3 Y–Sb (3.21 to 3.28 Å) and 10.3 Y–Sn (3.21 to 3.28 Å) bonds per nm², for the two new faces together.", "The remaining notes are on the crystal's structure and ground state.", "The magnetic order is undecided, since the lowest states are too close to rank with confidence."]}, "run_times": {"this_property": ["The learned potential PET-OMat, first guess at the structure, which DFT may not use (16 atoms): 7 s on 4 vCPUs (Intel Xeon).", "The learned potential PET-OMat, screening and relaxations of candidate slabs, 3 runs (at most 112 atoms): from 67 s (1 face) to 1.9 min (12 faces) on 16 vCPUs, summing to 4.6 min.", "r²SCAN relaxation in a fixed cell (32 atoms, 25 k-points, cell with vacuum, 5 steps): 5 s on one H100 GPU.", "r²SCAN relaxation in a fixed cell, 5 runs (cell with vacuum): from 57 s (32 atoms, 30 k-points, 4 steps) to 8.1 min (96 atoms, 10 k-points, 5 steps) on 16 vCPUs, summing to 22 min.", "r²SCAN single point, 4 runs: from 93 s (16 atoms, 539 k-points) to 9.1 min (32 atoms, 308 k-points) on 4 vCPUs, summing to 17 min.", "r²SCAN single point, 7 runs: from 2.1 min (32 atoms, 63 k-points, cell with vacuum) to 8.3 min (96 atoms, 21 k-points, cell with vacuum) on 16 vCPUs, summing to 29 min.", "Together these used 16 vCPU-hours and 5 s of an H100.", "These runs were for 6 cuts of its faces together."]}}